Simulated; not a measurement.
{"film": "TaN", "face": "ε-TaN(10-11)", "precursor": "TaBr5", "co_reactants": ["N2H4"], "about": "A calculated cycle of thermal atomic layer deposition (ALD), in growth on one face of the film itself, so it says nothing of nucleation on another material. Its values are calculated, and use a measurement only where they say so. The precursor and the process may never have been tried, and volatility wasn't calculated. * marks an adsorbed species, (g) a gas and (s) a solid. Formulas show which atoms are joined, and no multiple bonds.", "caveat": "In rev-vdW-DF2's tests of this slab with Cl, CO and an adatom, a finer k-mesh than the energies' moved an energy of adsorption by up to 0.02 eV (0.7%), a wider cell (where the site was the same) by 0.006 eV (0.3%), and more held layers by 0.03 eV (1.1%), where the percentages are of those energies' mean size. Vibrations are taken on a rigid slab, so by the reduced mass the stretch of a bond to one of its N, other than H's, can be a quarter or more too low. The film is taken to be this form of the crystal, though it may grow in another, or be amorphous.", "series": ["Thermal ALD on ε-TaN(10-11) with N2H4, in which the metal's precursor changes", "Thermal ALD on ε-TaN(10-11) from TaBr5, in which the co-reactant changes", "Thermal ALD from TaBr5 and N2H4, in which the film or its face changes"], "conditions": "TaBr5 at 10 Pa for 2 s, then N2H4 at 100 Pa for 10 s, each followed by 5 s in vacuum.", "method": {"slab": "The slab was cut from the crystal at rev-vdW-DF2's lattice (a = 5.210, c = 2.913 Å), and is 9.2 Å thick, with its lowest 58% of atoms held and N outermost. In rev-vdW-DF2 it had the lowest surface energy of 12 endings with the film's own formula, of 4 low-index faces that aren't polar, each in its smallest cell.", "dft": "Plane-wave PAW DFT in our DFT code. Each adsorbed fragment and each step was calculated alone on a slab about 11 to 14 Å wide. Learned potentials proposed poses and paths, and rev-vdW-DF2 gave the structures and the adsorbates' harmonic vibrations. r²SCAN+rVV10, optB88-vdW and RPBE are single points on those. optB88-vdW is close kin to rev-vdW-DF2, so their agreement shows little. RPBE has no dispersion, and can leave a molecule unbound on those structures, which acts as a false barrier to its landing, so its kinetics means little for bulky precursors.", "network": "The steps were listed by rule: the loss of each ligand, the scissions of small fragments, chosen transfers of H and of ligands, and the ways to volatile products. A step outside that list may be faster. A metal complex or silane that any of our cycles doses is taken only in the pose in which it lands, even where a step makes it on the face. Some have a form that is lower by 0.2 to about 2 eV, so such a step can be far too slow. On a nitride the metal can also take one NH3, or a fragment of it, which may have fewer H as ligands leave. It keeps that while its other ligands leave in one assumed order. The metal and its N then join a nitride as at a kink, bare or with one adsorbed O, or in the further run with one halogen, and nitrides can grow in every run. No N bridges two adsorbed metal atoms, and the slab's own N can be bonded to, but leaves only by way of the solid. An amine or a hydrazine gives the metal N only by breaking on the face. For crowding, species with only N, H and the metal count as a co-reactant's, whichever reactant brought their N.", "rates": "Harmonic transition-state theory, on the adsorbates' own modes less a saddle's lowest, with those under 50 cm⁻¹ raised to that, and ideal gases with their full entropy. There's no tunnelling, and equivalent paths count once. Diffusion and a molecule's landing in its adsorbed state are assumed to have no barrier. An atom joins or leaves a solid, with no barrier, as a bare adatom. On a flat face a lone one usually lies well above the solid, so the last ligand may leave more easily at a real step or island. A metal atom can also do so with one of the face's O, as at a kink, and in a further run with one halogen. Either can give etching, which may or may not be real. Where DFT's layers of a compound film's own elements, or of Al or Zn, gather into islands, atoms also pass straight between those and the solids, which can speed etching as well as growth, though a step's values are a lone adatom's. Other atoms first have to leave theirs.", "simulation": "Our own mean-field rate equations, with 15 sites a nm² and nothing fitted to measurements, ran from the clean face for up to 100 cycles. Residues can go on building up for thousands, so even a growth that isn't marked as still changing may later fall, or stop. By-products never return, one with a metal, Si or B but no C or H leaves no faster than its vapour pressure in that functional allows (where it isn't also a reactant, and the calculated solids and 100 Pa of O2 can make it up; RPBE's is often many powers of ten above the others', and can give false etching), and the face keeps its structure. In a cycle, residues stay on top and block the face, and a solid that their chemical potentials favour is only noted. The precursor was also run by itself, on the steps that all its cycles on this face share, and once more with its metal's carbides, nitrides, oxides and phosphides free to grow and one atomic layer of the film within reach. Any carbon of its own can also become graphite, with no barrier, in a third such run, and in no other. In those three its own O, and its N except on a nitride, are crowded as its other fragments are. No other solid has a surface of its own, so the model can miss the growth of an oxide that ends a real window. The cycles ended sooner only where they repeated exactly, or were very slow to integrate. Any others are marked as still changing if their deposit varied by over 5% plus 0.005 atoms a nm² in the last 30, unless they swing. A swing's mean can depend on the time steps. The metal and each calculated compound of the film's two elements can grow, with no barrier to nucleation or to mixing, though a bare metal atom reaches a compound only through its pure solid, and one atomic layer of the earlier film can react in each cycle, or in the whole of a reactant's run by itself. Many windows rest on that depth. Bare foreign adatoms that are under 1e-20 a site name no solid, unless the face also holds islands of them, or bare carbon chains.", "crowding": "A fragment's binding weakens as in DFT's layers of it, or of one with the same two or more atoms other than H, and steeply beyond the densest, which a small cell can make too sharp for a large ligand. Any other, and NH3, is raised by the layer's spreading pressure times its van der Waals footprint, and if it's volatile by at most its binding. Any attraction in DFT's layers is left out, unless single atoms gather into islands. A gas with a calculated vapour pressure counts as volatile above 1e-4 Pa, a sharp switch that can itself start or stop the growth. Only this cycle's own layers lend their curves, so another cycle on this face may crowd the same fragment differently. A molecule that may lie on top of the layer takes almost no room, so one that evaporates slowly can pile up past a layer. A metal complex's saddle is raised as its reactants are, and any other by the mean of its two sides. There are no hydrogen bonds between unlike species, so NH3 and H2O are hindered too much. In 5678 of our rev-vdW-DF2 calculations of a fragment or a saddle in a layer of another, made after this rule was chosen, the mean rise was 0.52 eV, and 0.80 eV by this rule, whose mean error was 0.50 eV (77% of the rises' mean size). 40% of those layers were of O, CO, Cl or F, and 75% on pure metals. A full layer can jam, since a step's products need their whole size in it, which can give a false lack of growth. Growth can be very sensitive to those sizes: making one residue 7% smaller cut one cycle's a hundredfold, and giving fragments that differ only in H their own sizes, in place of one, moved some onsets by over 200 K, in several functionals alike. The model also assumes that H crowds only H, that bare metal atoms crowd only each other, that a co-reactant's own O, N, halogen, Si, B, Al or Zn species crowd only each other (but for O beside a halide or oxide precursor), and that all the rest crowd each other. In DFT's layers those groups do crowd each other. The assumption stands in for a real layer's defects and for reactions on top of it, so the groups' amounts can add up to more than a real face holds. One further run has a single group."}, "checks_against_measurements": ["This model missed our pass mark against published processes (70% of each outcome right, and temperatures within 50 K, better than guessing their median and 75% in order). So did an earlier version, whose cases guided its changes. It ran at its own doses, on flat faces, and is fitted to no case, but wasn't built blind to any. Growth counted, self-limited or not, at any temperature that the paper tried, unless one foreign solid stayed favoured. The figures are rev-vdW-DF2's. Its new cases are too few for a pass. Of 6 processes that grew the metal, it grew it in 3, but all of those are just old cases with one more dose. In 6 that grew an oxide or a nitride, it grew no metal, but nothing else either. For 7 precursors, its temperatures of decomposition were a mean 219 K from the published ones (42% of the absolute temperature; +162 K with its sign), or 120 K (23%; +40 K) if their carbon can become graphite, against 85 K for guessing their median. Many of the published ones are only upper bounds, and one is disputed. On the old cases, which are no test of the changes, it grew the metal in 19 of the 24 that did (RPBE in 4, and rev-vdW-DF2 in 2 if every adsorbate crowds every other), and wrongly in 3 of the 11 that didn't. It was off by 78 K (16%; +58 K) in 18 lowest reported temperatures of growth, against 47 K for guessing, and by 267 K (50%; +255 K) in 8 of decomposition, or 126 K (24%; +37 K) with graphite, against 86 K. Temperatures outside 50 to 650 °C count as those ends, and without graphite 9 of the 15 precursors didn't decompose below 650 °C. Most of the processes that grew the metal burn the ligands of Ru, Rh or Ir, and none confirms the model's growth from a chloride, or of a silicide or an aluminide.", "The model also missed our pass mark on published processes for Co, Cu, Ni, Pt, W and four nitrides, with no silicide or aluminide among them. They were listed beforehand, but the model was then changed after runs on closely related cycles, and a few weren't calculated. In rev-vdW-DF2 it grew the metal in 13 of 15 that did (7 if every adsorbate crowds every other, and 4 in RPBE), though two of those were only a Cu precursor's own decomposition. The count stayed at 13 until more of nitrogen's steps were added, which made it 14, but that came after these results had been seen, so the gain is no test. It grew the metal in just 2 of 12 more that had been set aside as poorer tests. It grew a conducting nitride in 2 of 10 that did, and only from 450 °C. Of 28 that gave an oxide, another nitride or nothing, it wrongly grew the conductor in 11 (4 with that crowding), and nothing in 14. With O₂ or O₃ as the only co-reactant, all 12 processes of Co, Cu, Ni and W really gave oxides, but it gave the metal in 7. It was off by a mean 122 K (23% of the absolute temperature; +89 K with its sign) in 11 lowest reported temperatures of growth, most of all on the nitrides, against 79 K for guessing their median. In 11 temperatures of decomposition, many only bounds and none on Cu or Ni, it was off by 264 K (51%; +264 K), or 135 K (26%; +84 K) with graphite, against 66 K. Those figures count as 650 °C the 2 that didn't grow below that, and the 7 that didn't decompose (1 with graphite).", "Against the tabulated enthalpies of 26 whole reactions of 12 precursors (halides, carbonyls and RuO₄), for each molecule of precursor, the mean absolute error was 1.57 eV (47% of the mean size) in rev-vdW-DF2, 1.59 (47%) in r²SCAN+rVV10, 1.94 (57%) in optB88-vdW and 1.76 (52%) in RPBE. Every one was too far uphill in every method, so the methods' spread doesn't show this error. VASP repeated three of them in all but RPBE, and was a further 0.05 to 0.36 eV uphill (2% to 13% of the error). In rev-vdW-DF2, 93 differences between them of over 0.3 eV (5.1 on average) were 15% off, and 95% had the right sign. So rev-vdW-DF2 missed our pass mark (0.5 eV and 15%). For 3 that burn two precursors' ligands, the mean absolute error was 5.53 eV (8.9% of the mean size) in rev-vdW-DF2, 4.46 (7.1%) in r²SCAN+rVV10, 5.67 (9.1%) in optB88-vdW and 4.88 (7.8%) in RPBE. So rev-vdW-DF2 missed our pass mark (the same).", "Against 15 barriers of small molecules on Ru, Rh, Ir and NiAl, derived from measurements (three are those of functionals that match molecular beams, one of them RPBE), the mean absolute error was 0.41 eV (46% of the mean size) in rev-vdW-DF2, 0.50 (55%) in r²SCAN+rVV10, 0.35 (39%) in optB88-vdW and 0.16 (18%) in RPBE. On average rev-vdW-DF2 put the 7 from the gas 0.56 eV (77%) too low, the 5 splittings on the surface 0.29 eV (31%) too low and the 3 recombinations 0.28 eV (22%) too high. In rev-vdW-DF2, 29 differences between them of over 0.2 eV (0.87 on average) were 58% off, and 86% had the right sign. So rev-vdW-DF2 missed our pass mark (0.2 eV and 25%, with differences under 50% off and 85% right in sign). RPBE met it. Trends between faces are barely tested. No measured case had a halogen, a precursor or a large ligand, or was on Mo or a silicide.", "Against 9 binding energies of H, O and small molecules on Ru, Rh and Ir, derived from measurements, the mean absolute error was 0.33 eV (29% of the mean size) in rev-vdW-DF2, 0.49 (43%) in r²SCAN+rVV10, 0.33 (29%) in optB88-vdW and 0.29 (25%) in RPBE. In rev-vdW-DF2, all of them were too strong. RPBE's error is mostly that of NH₃ and two alkanes, which it binds too weakly or not at all. In rev-vdW-DF2, 7 differences between them of over 0.2 eV (0.61 on average) were 25% off, and 100% had the right sign. So rev-vdW-DF2 missed our pass mark (0.2 eV and 25%, with differences under 50% off and 85% right in sign). Trends between faces are barely tested. No measured case had a halogen, a precursor or a large ligand, or was on Mo or a compound."], "this_network": {"fragments": 59, "steps": {"with a saddle": 89, "with no saddle on their lowest proposed path": 9, "with an estimated top": 30, "dropped, since a fragment of theirs falls apart by itself": 2, "left out for want of a value": 4}, "layers": 7, "left_out": ["Ta(NH2)Br5* + H* → Ta(NH2)Br4* + HBr*", "Ta(NH)Br5* + H* → Ta(NH)Br4* + HBr*", "Ta(NH3)Br4* → Ta(HBr)(NH2)Br3*", "Ta(NH)Br4* → Ta(HBr)NBr3*"]}, "how_steps_are_given": "Each functional's list is the reaction energy and the barrier (electronic, in eV), and log10 of the rate constant per second at 200, 300 and 400 °C. All are for the bare face, and count from reactants that lie apart, so crowding changes them. A rate is the constant times each reactant's coverage, and a landing's is for one site at its dose's pressure. The bonds and the prefactor are rev-vdW-DF2's, and the prefactor goes with the electronic barrier at 300 °C. The lists of fastest steps rank only scissions, chosen transfers and desorption, and not additions or most other reverse steps, which may be faster.", "cycle": {"simulation": "rev-vdW-DF2's at 400 °C", "route": "A closed route for one unit of film, which doesn't run at any useful rate. It's pieced together from the commonest steps in any of that simulation's cycles, with a preference for taking up a co-reactant and for ordinary by-products.", "net": {"reaction": "TaBr5(g) + 5 N2H4(g) → TaN(s) + 2 N2(g) + 5 HBr(g) + 5 NH3(g)", "electronic energy, and free energy at 200, 300 and 400 °C with each gas at 1 bar, in eV": {"rev-vdW-DF2": [-3.98, -8.77, -9.57, -10.38], "r²SCAN+rVV10": [-3.98, -8.76, -9.57, -10.37], "optB88-vdW": [-3.94, -8.73, -9.53, -10.33], "RPBE": [-4.3, -9.08, -9.89, -10.69]}, "agreement": "The functionals agree on the sign at 300 °C, where they differ by up to 0.36 eV, or 4% of its mean size."}, "doses": [{"dose": "TaBr5", "sum": "2/3 TaN(s) + TaBr5(g) + N* → 5/3 TaNBr3*", "steps": [{"step": "TaBr5(g) → TaBr3* + 2 Br*", "note": "No minimum was found for TaBr5*, whose pieces stand for it.", "rev-vdW-DF2": [-7.22, 0.0, 3.5, 3.5, 3.4], "r²SCAN+rVV10": [-7.85, 0.0, 3.5, 3.5, 3.4], "optB88-vdW": [-7.26, 0.0, 3.5, 3.5, 3.4], "RPBE": [-4.98, 0.0, 3.5, 3.5, 3.4]}, {"step": "TaBr3* + N* → TaNBr3*", "rev-vdW-DF2": [-0.87, 0.83, 3.9, 5.5, 6.6], "r²SCAN+rVV10": [-0.95, 0.91, 3.1, 4.8, 6.0], "optB88-vdW": [-0.91, 0.8, 4.3, 5.8, 6.8], "RPBE": [-1.14, 0.61, 6.3, 7.4, 8.2], "bonds_at_the_saddle": "Ta–N 3.47 Å", "log10_prefactor": 12.8}, {"step": "TaN(s) → TaN*, as at a kink, with no saddle by assumption", "times": "2/3", "reaction_energy_eV": {"rev-vdW-DF2": 1.39, "r²SCAN+rVV10": 1.53, "optB88-vdW": 1.29, "RPBE": 1.14}}, {"step": "TaN* + Br* → TaNBr*", "times": "2/3", "rev-vdW-DF2": [-0.06, 0.32, 9.0, 9.6, 10.0], "r²SCAN+rVV10": [-0.09, 0.28, 9.3, 9.9, 10.2], "optB88-vdW": [0.01, 0.32, 9.0, 9.6, 10.0], "RPBE": [-0.23, 0.24, 9.8, 10.3, 10.6], "bonds_at_the_saddle": "Ta–Br 3.33 Å", "log10_prefactor": 12.4}, {"step": "TaNBr* + Br* → TaNBr2*", "times": "2/3", "rev-vdW-DF2": [0.16, 0.46, 7.4, 8.2, 8.8], "r²SCAN+rVV10": [0.12, 0.46, 7.4, 8.3, 8.9], "optB88-vdW": [0.1, 0.48, 7.2, 8.1, 8.7], "RPBE": [0.14, 0.53, 6.7, 7.7, 8.3], "bonds_at_the_saddle": "Ta–Br 3.12 Å", "log10_prefactor": 12.3}, {"step": "TaNBr2* + Br* → TaNBr3*", "times": "2/3", "note": "Its lowest proposed path had no saddle. Any further barrier is the height of a pose on that path over the lowest one.", "rev-vdW-DF2": [0.64, 0.64, 5.9, 7.2, 8.1], "r²SCAN+rVV10": [0.75, 0.75, 4.8, 6.3, 7.3], "optB88-vdW": [0.66, 0.66, 5.8, 7.1, 8.0], "RPBE": [0.63, 0.63, 6.1, 7.3, 8.2], "log10_prefactor": 12.9}]}, {"dose": "N2H4", "sum": "5/3 TaNBr3* + 5 N2H4(g) → 5/3 TaN(s) + 2 N2(g) + 5 HBr(g) + 5 NH3(g) + N*", "steps": [{"step": "TaNBr3* → TaNBr2* + Br*", "times": "5/3", "note": "Its lowest proposed path had no saddle. Any further barrier is the height of a pose on that path over the lowest one.", "rev-vdW-DF2": [-0.64, 0.0, 13.0, 13.1, 13.1], "r²SCAN+rVV10": [-0.75, 0.0, 13.0, 13.1, 13.1], "optB88-vdW": [-0.66, 0.0, 13.0, 13.1, 13.1], "RPBE": [-0.63, 0.0, 13.0, 13.1, 13.1], "log10_prefactor": 13.1}, {"step": "TaNBr2* → TaNBr* + Br*", "times": "5/3", "rev-vdW-DF2": [-0.16, 0.3, 9.1, 9.6, 10.0], "r²SCAN+rVV10": [-0.12, 0.33, 8.8, 9.4, 9.8], "optB88-vdW": [-0.1, 0.38, 8.3, 9.0, 9.5], "RPBE": [-0.14, 0.38, 8.3, 9.0, 9.4], "bonds_at_the_saddle": "Ta–Br 3.12 Å", "log10_prefactor": 12.3}, {"step": "N2H4(g) → N2H4*", "times": "5", "rev-vdW-DF2": [-2.03, 0.0, 5.2, 5.1, 5.1], "r²SCAN+rVV10": [-2.23, 0.0, 5.2, 5.1, 5.1], "optB88-vdW": [-2.05, 0.0, 5.2, 5.1, 5.1], "RPBE": [-1.17, 0.0, 5.2, 5.1, 5.1]}, {"step": "TaNBr* → TaN* + Br*", "times": "5/3", "rev-vdW-DF2": [0.06, 0.38, 8.3, 9.0, 9.5], "r²SCAN+rVV10": [0.09, 0.37, 8.4, 9.1, 9.6], "optB88-vdW": [-0.01, 0.3, 9.1, 9.7, 10.1], "RPBE": [0.23, 0.47, 7.4, 8.2, 8.8], "bonds_at_the_saddle": "Ta–Br 3.33 Å", "log10_prefactor": 12.4}, {"step": "N2H4* + Br* → NH2NH* + HBr*", "times": "5", "rev-vdW-DF2": [1.25, 1.92, -5.2, -1.9, 0.4], "r²SCAN+rVV10": [1.4, 2.03, -6.4, -2.9, -0.5], "optB88-vdW": [1.28, 1.89, -4.9, -1.7, 0.6], "RPBE": [1.36, 1.82, -4.2, -1.1, 1.1], "bonds_at_the_saddle": "N–H 2.68 Å, H–Br 1.50 Å", "log10_prefactor": 15.0}, {"step": "NH2NH* → NH2N* + H*", "times": "5", "rev-vdW-DF2": [-0.8, 0.87, 5.4, 6.8, 7.7], "r²SCAN+rVV10": [-0.84, 0.91, 5.0, 6.4, 7.4], "optB88-vdW": [-0.84, 0.89, 5.3, 6.7, 7.6], "RPBE": [-0.87, 0.81, 6.1, 7.3, 8.2], "bonds_at_the_saddle": "N–H 1.39 Å", "log10_prefactor": 14.4}, {"step": "NH2N* → NHN* + H*", "times": "5", "rev-vdW-DF2": [-1.22, 0.91, 4.5, 5.9, 6.9], "r²SCAN+rVV10": [-1.33, 0.98, 3.8, 5.3, 6.4], "optB88-vdW": [-1.19, 0.98, 3.8, 5.3, 6.4], "RPBE": [-0.9, 1.05, 3.0, 4.7, 5.9], "bonds_at_the_saddle": "N–H 1.32 Å", "log10_prefactor": 13.9}, {"step": "NHN* → N2* + H*", "times": "2", "rev-vdW-DF2": [-0.34, 1.31, 0.3, 2.6, 4.1], "r²SCAN+rVV10": [-0.34, 1.42, -0.8, 1.6, 3.3], "optB88-vdW": [-0.36, 1.37, -0.3, 2.0, 3.7], "RPBE": [-0.32, 1.31, 0.4, 2.6, 4.2], "bonds_at_the_saddle": "N–H 1.41 Å", "log10_prefactor": 14.1}, {"step": "NHN* → NH* + N*", "times": "3", "rev-vdW-DF2": [-1.6, 0.81, 5.3, 6.7, 7.7], "r²SCAN+rVV10": [-1.65, 0.91, 4.2, 5.9, 7.0], "optB88-vdW": [-1.76, 0.76, 5.8, 7.2, 8.1], "RPBE": [-1.81, 0.82, 5.2, 6.6, 7.6], "bonds_at_the_saddle": "N–N 2.00 Å", "log10_prefactor": 13.8}, {"step": "N2* → N2(g)", "times": "2", "rev-vdW-DF2": [1.8, 1.8, -2.1, 1.2, 3.4], "r²SCAN+rVV10": [2.04, 2.04, -4.6, -0.9, 1.7], "optB88-vdW": [1.78, 1.78, -1.9, 1.3, 3.6], "RPBE": [0.93, 0.93, 7.2, 8.8, 10.0], "log10_prefactor": 17.0}, {"step": "TaN* → TaN(s), as at a kink, with no saddle by assumption", "times": "5/3", "reaction_energy_eV": {"rev-vdW-DF2": -1.39, "r²SCAN+rVV10": -1.53, "optB88-vdW": -1.29, "RPBE": -1.14}}, {"step": "HBr* → HBr(g)", "times": "5", "rev-vdW-DF2": [0.85, 0.85, 6.2, 7.7, 8.7], "r²SCAN+rVV10": [0.94, 0.94, 5.3, 6.9, 8.0], "optB88-vdW": [0.88, 0.88, 5.9, 7.4, 8.4], "RPBE": [0.31, 0.31, 11.9, 12.4, 12.7], "log10_prefactor": 15.1}, {"step": "NH* + H* → NH2*", "times": "5", "rev-vdW-DF2": [0.64, 1.64, -3.9, -1.0, 1.1], "r²SCAN+rVV10": [0.66, 1.69, -4.5, -1.4, 0.8], "optB88-vdW": [0.66, 1.71, -4.8, -1.6, 0.6], "RPBE": [0.55, 1.65, -4.1, -1.1, 1.0], "bonds_at_the_saddle": "N–H 1.44 Å", "log10_prefactor": 13.4}, {"step": "NH2* + NH* → NH3* + N*", "times": "5", "rev-vdW-DF2": [1.19, 1.43, -1.2, 1.3, 3.0], "r²SCAN+rVV10": [1.27, 1.53, -2.2, 0.5, 2.4], "optB88-vdW": [1.19, 1.48, -1.6, 0.9, 2.7], "RPBE": [1.02, 1.41, -0.9, 1.5, 3.2], "bonds_at_the_saddle": "N–H 1.34 Å, N–H 1.34 Å", "log10_prefactor": 13.9}, {"step": "NH3* → NH3(g)", "times": "5", "rev-vdW-DF2": [1.69, 1.69, -1.3, 1.6, 3.6], "r²SCAN+rVV10": [1.84, 1.84, -3.0, 0.2, 2.5], "optB88-vdW": [1.72, 1.72, -1.6, 1.3, 3.4], "RPBE": [1.22, 1.22, 3.7, 5.7, 7.1], "log10_prefactor": 16.4}, {"step": "H* + N* → NH*", "times": "7", "rev-vdW-DF2": [0.04, 1.62, -3.9, -0.9, 1.2], "r²SCAN+rVV10": [0.03, 1.67, -4.3, -1.3, 0.9], "optB88-vdW": [0.07, 1.69, -4.6, -1.5, 0.7], "RPBE": [0.02, 1.64, -4.0, -1.0, 1.1], "bonds_at_the_saddle": "N–H 1.46 Å", "log10_prefactor": 13.4}]}]}, "competing_reactions": {"fastest_steps_of_each_reactant_and_ligand": {"N2H4*": [{"step": "N2H4* → 2 NH2*", "rev-vdW-DF2": [-3.77, 0.27, 11.2, 11.5, 11.8], "r²SCAN+rVV10": [-4.01, 0.33, 10.5, 11.0, 11.4], "optB88-vdW": [-3.88, 0.24, 11.5, 11.8, 12.1], "RPBE": [-3.75, 0.28, 11.0, 11.5, 11.8], "bonds_at_the_saddle": "N–N 1.72 Å", "log10_prefactor": 13.9}, {"step": "N2H4* → NH2NH* + H*", "rev-vdW-DF2": [-1.47, 0.51, 9.4, 10.1, 10.6], "r²SCAN+rVV10": [-1.53, 0.54, 9.2, 9.9, 10.4], "optB88-vdW": [-1.49, 0.53, 9.2, 9.9, 10.4], "RPBE": [-1.29, 0.5, 9.6, 10.3, 10.7], "bonds_at_the_saddle": "N–H 1.31 Å", "log10_prefactor": 14.6}, {"step": "N2H4* → N2H4(g)", "rev-vdW-DF2": [2.03, 2.03, -3.4, 0.2, 2.7], "r²SCAN+rVV10": [2.23, 2.23, -5.5, -1.5, 1.2], "optB88-vdW": [2.05, 2.05, -3.6, 0.0, 2.5], "RPBE": [1.17, 1.17, 5.8, 7.8, 9.2], "log10_prefactor": 18.1}]}, "the_precursor_alone": {"about": "One dose and purge of the precursor on the clean face at 400 °C, in rev-vdW-DF2's simulation.", "gases_given_off_less_taken_up_per_nm2": {"TaBr4(g)": 12, "TaBr5(g)": -11}, "left_on_each_nm2": {"Br*": 3.1, "TaNBr3*": 1.3, "N*": 1.0}, "doubt": "For its gases to leave at 400 °C, the model's crowding has to weaken their binding: TaBr4's by at least 2.8 eV. On a real face they may stay, or react in another way.", "one_of_its_routes": "TaBr5(g) → TaBr4(g) + Br*", "steps": [{"step": "TaBr5(g) → TaBr3* + 2 Br*", "values": "as above"}, {"step": "TaBr3* + Br* → TaBr4*", "rev-vdW-DF2": [0.76, 0.95, 2.3, 4.0, 5.3], "r²SCAN+rVV10": [0.8, 0.99, 1.9, 3.7, 5.0], "optB88-vdW": [0.74, 0.99, 1.9, 3.7, 5.0], "RPBE": [0.64, 0.97, 2.1, 3.9, 5.2], "bonds_at_the_saddle": "Ta–Br 3.13 Å", "log10_prefactor": 12.4}, {"step": "TaBr4* → TaBr4(g)", "rev-vdW-DF2": [5.45, 5.45, -38.5, -28.6, -21.6], "r²SCAN+rVV10": [5.73, 5.73, -41.5, -31.1, -23.8], "optB88-vdW": [5.45, 5.45, -38.6, -28.6, -21.7], "RPBE": [3.45, 3.45, -17.2, -11.0, -6.7], "log10_prefactor": 19.3}]}, "by_thermodynamics": {"about": "Each reactant's most favourable overall reaction by itself or with the film, whatever its rate, among the calculated solids and this network's gases, by rev-vdW-DF2's free energy at 300 °C.", "TaBr5": "none", "N2H4": {"reaction": "10 TaN(s) + N2H4(g) → 2 Ta5N6(s) + 2 H2(g)", "electronic energy, and free energy at 200, 300 and 400 °C with each gas at 1 bar, in eV": {"rev-vdW-DF2": [-1.92, -3.01, -3.12, -3.24], "r²SCAN+rVV10": [-1.81, -2.9, -3.02, -3.14], "optB88-vdW": [-2.19, -3.28, -3.4, -3.52], "RPBE": [-1.18, -2.27, -2.39, -2.51]}, "agreement": "The functionals agree on the sign at 300 °C, where they differ by up to 1.01 eV, or 34% of its mean size."}}, "decomposition_in_the_gas": {"method": "Single points in Gaussian bases in our DFT code, on PBE0-D3(BJ) structures, for the single steps that a search with the learned potential OrbMol-v2 found likeliest. Saddles have transition-state theory's rates, and bonds that break without one a ceiling, from rejoining at every collision. The rates are for 10 Pa of the vapour in 100 Pa of N2, and are forward ones alone, so less is lost where the products rejoin. Surfaces, chains and routes of several steps aren't counted, and can be far faster. Against 5 measured rates of silanes' and aluminium alkyls' eliminations at high pressure, the rates were off by a mean factor of 18.1 in ωB97M-V, 19.8 in PBE0-D3(BJ) and 86.0 in r²SCAN-D4. As free-energy barriers, in ωB97M-V, 8 differences between them of over 0.2 eV (0.68 on average) were 29% off, and 100% had the right sign. So ωB97M-V missed our pass mark (tenfold, with differences under 50% off and 85% right in sign). No transition metal's rate was checked, nor the slowing at low pressure. These rates aren't in the simulation.", "TaBr5": {"fastest_at_400_°C": "TaBr5 → TaBr4 + Br", "log10 of a ceiling on the calculated channels' forward rate per second at 200, 300 and 400 °C": {"ωB97M-V": [-10.3, -5.7, -2.6], "PBE0-D3(BJ)": [-13.0, -7.9, -4.4], "r²SCAN-D4": [-14.1, -8.8, -5.1], "ωB97M(2)": [-13.2, -8.0, -4.5], "CCSD(T)": [-12.8, -7.7, -4.2]}}, "N2H4": {"fastest_at_400_°C": "N2H4 → 2 NH2", "doubts": ["The total lacks N2H4 → NHNH + H2, which has no rate but may be faster."], "log10 of a ceiling on the calculated channels' forward rate per second at 200, 300 and 400 °C": {"ωB97M-V": [-16.7, -11.6, -8.0], "PBE0-D3(BJ)": [-16.1, -11.1, -7.6], "r²SCAN-D4": [-13.5, -9.0, -5.9], "ωB97M(2)": [-16.8, -11.7, -8.1], "CCSD(T)": [-15.6, -10.7, -7.3]}}}}, "simulated_growth": {"about": "Simulated every 25 °C. Growth is the metal's atoms a nm² in the last cycle, and counts from 0.15. It's unlimited, as in chemical vapour deposition, if it's over 30 or if a dose of the precursor by itself still deposits over a quarter as much after 200 to 1,900 s of it, on the shared steps, which lack any traps or routes that this cycle's add. That deposit may then still be changing, by tenfold or more. What one reactant deposits otherwise is named at about that share, and etching is a net loss of the metal. Such rates assume an endless supply of gas. Self-limited growth needn't be saturated, since the cycle may clear the residues that stop a reactant by itself. A window is where growth is self-limited, the metal's share of the deposit is within 9 at.% of the film's, the precursor doesn't go on depositing with its residues, and no foreign solid is named. One is named only if it's favoured at the end of every dose (in unlimited growth, of the precursor's), among the elements and the incomplete set of compounds, nearly all binary, that were calculated. The face also has to hold over one atom a nm² of each of its foreign elements, even if only in whole ligands, so a solid may be favoured within a window too. Of several, the one that gains most for each of its atoms is named, though another may be more stable. Where the cycles swing, and no solid passes that test in all of them, one that passes it in over half of them is named. Wherever growth passed those tests as self-limited, up to five cycles were also run with the precursor's dose 100 times as long, and likewise with that of any co-reactant with Al or Zn. The precursor's part of a deposit is its metal, and that co-reactant's is all the rest. Unless that part was then under 4.5 atoms a nm², or under 7.5 times the usual growth, whole runs followed with the dose 10 and 100 times as long, and one that swings gives its mean. A rise from one length to the next is steep if each usual dose's length adds over 0.15 atoms a nm², and over a quarter of the usual growth. Growth doesn't count as self-limited where that part passes 45 atoms a nm² (80 for the precursor on a metal, with a co-reactant of Si or B, or with one of Al or Zn where the precursor alone deposits under 0.15) with or after a steep rise, even if it then levels off. Where the hundredfold dose gave under 45, but over 13.5 and over 22.5 times the usual growth, a dose 1,000 times as long was run too, which counts only if its own rise is steep. All those runs start from the clean face, which a longer dose can poison sooner, so a rise can be missed. The amounts are given up to 400 °C, and not for the further runs. All four functionals put every checked deposition from a halide, a carbonyl or RuO4 too far uphill, by about half of its enthalpy's mean size, so a lack of growth, or etching, may be false even where they agree.", "doubt": "On a nitride the model has only some of the states through which a real cycle may run, and the metal has to lose its halogens and organic ligands before it joins the film. That can decide the outcome, so a lack of growth may be false. In rev-vdW-DF2 at 200 to 400 °C a dose converts or removes nearly all of the main solid in the one layer within reach, so with a deeper reach it might go on.", "rev-vdW-DF2": {"°C": [100, 150, 200, 250, 300, 350, 400], "Ta in a cycle": [0, 0, 0, 0, 0, 0, -0.089], "N in a cycle": [0, 0, 0, 0, 0, 0, -0.089], "Ta from the precursor alone": [0, 0, 0, 0, -0.023, -0.19, "etches all within reach"], "at_400_°C_where_the_cycles_give_no_growth": {"left_on_each_nm2": {"N*": 3.6, "TaNBr3*": 2.2, "Br*": 1.4, "H*": 0.065}}}, "r²SCAN+rVV10": {"°C": [100, 150, 200, 250, 300, 350, 400], "Ta in a cycle": [0, 0, 0, 0, 0, 0, 0], "N in a cycle": [0, 0, 0.012, 0, 0, 0, 0], "Ta from the precursor alone": [0, 0, 0, 0, 0, -0.037, -0.22], "at_400_°C_where_the_cycles_give_no_growth": {"left_on_each_nm2": {"N*": 3.6, "TaNBr3*": 2.4, "Br*": 1.1, "H*": 0.78}}}, "optB88-vdW": {"°C": [100, 150, 200, 250, 300, 350, 400], "Ta in a cycle": [0, 0, 0, 0, 0, 0, 0], "N in a cycle": [0, 0, 0, 0, 0, 0, 0], "Ta from the precursor alone": [0, 0, 0, 0, -0.23, 0, "etches all within reach"], "at_400_°C_where_the_cycles_give_no_growth": {"left_on_each_nm2": {"N*": 3.6, "TaNBr3*": 2.6, "Br*": 0.67}, "most_limiting_step": "N2H4* + Br* → NH2NH* + HBr*, in the dose and purge of N2H4. Its barrier on the bare face is 1.89 eV. Made ten times faster both ways, it raises the growth a few cycles later from 0.0011 to 0.014, the most of 30 tried that pile up no residue. Over the last 20 of 200 more cycles the mean growth is 0.014 with that haste, and 0.0011 without."}}, "RPBE": {"°C": [100, 150, 200, 250, 300, 350, 400], "Ta in a cycle": [0, 0, 0, 0, 0, 0, 0], "N in a cycle": [0, 0.0068, 0, 0, 0, 0, 0], "Ta from the precursor alone": [0, -0.0085, 0, 0, -0.061, 0, "etches all within reach"], "at_400_°C_where_the_cycles_give_no_growth": {"left_on_each_nm2": {"N*": 3.6, "TaNBr3*": 2.6, "Br*": 0.33}, "most_limiting_step": "Br* → Br(g), in the dose and purge of N2H4. Its barrier on the bare face is 3.75 eV. Made ten times faster both ways, it raises the growth a few cycles later from 0.0023 to 0.014, the most of 30 tried that pile up no residue. Over the last 20 of 200 more cycles the mean growth is 0.014 with that haste, and 0.0023 without."}}, "rev-vdW-DF2, if every adsorbate crowds every other": {"50 to 500 °C": "no growth of TaN", "525 to 650 °C": "self-limited growth; a dose converts or removes nearly all of the main solid within reach, so the amounts may depend on that assumed depth"}, "rev-vdW-DF2, if a metal atom can join or leave the film with one halogen, as at a kink": {"50 to 175 °C": "no growth of TaN", "200 to 275 °C": "no growth of TaN; a dose converts or removes nearly all of the main solid within reach, so the amounts may depend on that assumed depth", "300 °C": "no growth of TaN", "325 to 400 °C": "no growth of TaN; a dose converts or removes nearly all of the main solid within reach, so the amounts may depend on that assumed depth", "425 to 650 °C": "etching; a dose converts or removes nearly all of the main solid within reach, so the amounts may depend on that assumed depth"}}, "one_simulated_cycle": {"about": "Cycle 10 of rev-vdW-DF2's simulation at 400 °C, on each nm². Only the largest amounts are given.", "doses": [{"dose": "TaBr5", "gases_given_off_less_taken_up": {"TaBr4(g)": 0.48, "TaBr5(g)": -0.39, "N2(g)": 0.22, "H2(g)": 0.02, "Br2(g)": 0.0062}, "left_after_its_purge": {"N*": 3.6, "TaNBr3*": 2.2, "Br*": 1.4}, "change_in_solids": {"TaN(s)": 1.5, "Ta5N6(s)": -0.31, "Ta4N5(s)": -0.021}}, {"dose": "N2H4", "gases_given_off_less_taken_up": {"H2(g)": 380000, "N2H4(g)": -190000, "N2(g)": 190000, "NH3(g)": 0.36, "HBr(g)": 0.021}, "left_after_its_purge": {"N*": 3.6, "TaNBr3*": 2.2, "Br*": 1.4, "H*": 0.065}, "change_in_solids": {"TaN(s)": -1.6, "Ta5N6(s)": 0.31, "Ta4N5(s)": 0.021}}]}, "simulated_window_up_to_400_°C": {"rev-vdW-DF2": "none", "r²SCAN+rVV10": "none", "optB88-vdW": "none", "RPBE": "none", "agreement": "No functional has one.", "rev-vdW-DF2, if every adsorbate crowds every other": "none", "rev-vdW-DF2, if the steps whose tops weren't found have no barrier": "none", "rev-vdW-DF2, if a metal atom can join or leave the film with one halogen, as at a kink": "none"}}